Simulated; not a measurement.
{"material": "ZrMo₂ on GaP(001)", "family": "metallic compounds on III–V and II–VI semiconductors", "design": {"semiconductor": "GaP", "face": "(001)", "contact": "ZrMo2"}, "name": "ZrMo₂ on GaP(001)", "semiconductor": "GaP", "semiconductor_face": "(001)", "contact": "ZrMo2", "contact_structure": "relaxed from COD 1522745", "contact_space_group": "Fd-3m", "spin": "none, so any magnetic order is left out", "terminating_element": null, "segregated_element": null, "method": "Periodic cells of alternating semiconductor and contact, each with two interfaces and its own orientation of the contact, which takes the strain. The learned potential PET-MAD chose each cell's endings and arrangement. Our DFT code then relaxed all but the semiconductor's middle in r²SCAN (PAW, 480 eV). A barrier joins r²SCAN's Fermi level to the bulk's HSE06 band edges through the electrostatic potential in that middle, with spin–orbit coupling in the valence edge. It and the interface energy are means of the cell's two interfaces. The interface energy is against the bulk semiconductor and the strained contact, whose strain energy is the learned potential's, at the chemical potentials given, which are in the middle of any range that is left free, and against the pure element for any added atoms. That with no reservoir has each cell at the potentials that favour it least, of those that the two crystals allow. A relaxation has settled once its forces are under 0.12 eV/Å and the next step promises under 0.03 eV, or once they are under 0.35 eV/Å and two steps have gained under 0.03 eV.", "check_against_measurements": {"summary": "This method failed its comparison with measurements on such contacts. Against 47 published barriers of cleanly laid contacts on III–V crystals, nearly all pure metals and two on an antimony-covered face, it was 0.30 eV off (root mean square), and 0.19 eV too low on average. The difference between two contacts on one crystal was 0.22 eV off, which is worse than the 0.17 eV of predicting none, though the difference between two semiconductors under one metal did beat that. These compounds, the ordered alloys and interface energies are unchecked. So these values are this method's, and aren't known to be a real contact's.", "properties": {}}, "notes": ["every interface is clean and at 0 K; the search lets the outer 3 to 4 Å of each crystal mix, which for a reactive metal can take up most or all of the contact, as that may be only 11 Å thick", "the search is short and can miss the lowest arrangement, and the barriers have no image lowering or band bending", "the k-mesh is shifted to leave out the zone's centre, so states at a band's very edge aren't sampled; a negative barrier means that the Fermi level lies in the band, and its size is rough", "VASP supplied the band edges' small steps from the k-mesh to the true extrema, and the spin–orbit shift"], "caution": "Some of these results are doubtful; see the notes after them.", "electron_barrier_eV": 0.93, "hole_barrier_eV": 1.3, "hse06_band_gap_eV": 2.23, "interface_energy_J_per_m2": -0.47, "interface_energy_with_no_reservoir_J_per_m2": -0.02, "values_are": "means over the cells", "cells_without_a_result": 0, "barrier_standard_error_eV": 0.14, "barrier_standard_error_is": "from the 0.14 eV by which such a contact's cells usually scatter", "chemical_potentials_against_the_elements_eV": {"Ga": -0.53, "P": -0.53, "Zr": -0.2, "Mo": -0.1}, "cells": [{"contact_face": "(100)", "contact_strains_percent": [1.5, 1.5], "area_angstrom2": 59.4, "formula": "Ga32Mo24P36Zr18", "electron_barrier_eV": 0.93, "hole_barrier_eV": 1.3, "interface_energy_J_per_m2": -0.47, "k_mesh": [4, 4, 1], "largest_force_eV_per_angstrom": 0.092, "relaxation_settled": true, "thickest_mixed_layer_angstrom": 0.7, "contact_atoms": 42, "contact_atoms_over_3.6_angstrom_from_the_semiconductors": 22, "structure_from_the_learned_potential": {"lattice_angstrom": [[7.707, 0.0, 0.0], [0.0, 7.707, 0.0], [3.932, 2.44, 36.169]], "species": ["Mo", "Mo", "Mo", "Mo", "Zr", "Zr", "Mo", "Mo", "Mo", "Mo", "Zr", "Zr", "P", "P", "P", "P", "Zr", "Zr", "Ga", "Ga", "Ga", "Ga", "P", "P", "P", "P", "Ga", "Ga", "Ga", "Ga", "P", "P", "P", "P", "Ga", "Ga", "Ga", "Ga", "P", "P", "P", "P", "Ga", "Ga", "Ga", "Ga", "P", "P", "P", "P", "Ga", "Ga", "Ga", "Ga", "P", "P", "P", "P", "Ga", "Ga", "Ga", "Ga", "P", "P", "P", "P", "Ga", "Ga", "Ga", "Ga", "P", "P", "P", "P", "Ga", "Ga", "Ga", "Ga", "Zr", "Zr", "P", "P", "P", "P", "Zr", "Zr", "Mo", "Mo", "Mo", "Mo", "Zr", "Zr", "Mo", "Mo", "Mo", "Mo", "Zr", "Zr", "Mo", "Mo", "Mo", "Mo", "Zr", "Zr", "Mo", "Mo", "Mo", "Mo", "Zr", "Zr"], "cartesian_positions_angstrom": [[7.433, 7.432, -14.571], [3.579, 3.579, -14.571], [5.497, 1.659, -14.568], [1.643, 5.513, -14.568], [0.621, 2.672, -13.68], [4.475, 6.526, -13.68], [7.388, 5.488, -12.699], [3.534, 1.634, -12.699], [5.5, 3.613, -12.641], [1.646, 7.466, -12.641], [6.569, 0.595, -11.781], [2.716, 4.448, -11.78], [1.465, 1.933, -11.251], [5.319, 5.787, -11.251], [4.749, 2.316, -10.625], [0.895, 6.17, -10.625], [7.216, 3.742, -10.428], [3.362, -0.112, -10.427], [5.012, 5.724, -8.824], [1.158, 1.87, -8.824], [6.172, 1.79, -8.688], [2.318, 5.644, -8.688], [5.794, 3.848, -7.55], [1.939, 7.701, -7.552], [5.763, 7.583, -7.486], [1.909, 3.73, -7.487], [3.845, 3.828, -6.12], [3.851, 0.032, -6.111], [-0.002, 3.886, -6.11], [-0.007, -0.026, -6.12], [3.854, 5.781, -4.769], [3.854, 1.927, -4.769], [0.0, 5.781, -4.769], [0.0, 1.927, -4.769], [5.781, 1.927, -3.406], [5.781, 5.781, -3.406], [1.927, 1.927, -3.406], [1.927, 5.781, -3.406], [5.781, 3.854, -2.044], [5.781, 0.0, -2.044], [1.927, 3.854, -2.044], [1.927, 0.0, -2.044], [0.0, 0.0, -0.681], [0.0, 3.854, -0.681], [3.854, 0.0, -0.681], [3.854, 3.854, -0.681], [0.0, 1.927, 0.681], [0.0, 5.781, 0.681], [3.854, 1.927, 0.681], [3.854, 5.781, 0.681], [1.927, 5.781, 2.044], [1.927, 1.927, 2.044], [5.781, 5.781, 2.044], [5.781, 1.927, 2.044], [1.927, 0.0, 3.406], [1.927, 3.854, 3.406], [5.781, 0.0, 3.406], [5.781, 3.854, 3.406], [3.854, 3.854, 4.769], [3.854, 0.0, 4.769], [7.708, 3.854, 4.769], [7.708, 0.0, 4.769], [3.858, 5.789, 6.171], [3.86, 1.918, 6.117], [7.712, 5.772, 6.116], [7.709, 1.936, 6.17], [1.977, 1.926, 7.481], [5.832, 5.78, 7.483], [5.745, 1.937, 7.494], [1.891, 5.791, 7.493], [5.661, 3.872, 8.868], [1.808, 0.019, 8.868], [1.93, 3.841, 8.917], [5.783, 7.696, 8.918], [7.586, 3.45, 10.06], [3.732, 7.304, 10.06], [7.649, 0.762, 10.199], [3.796, 4.616, 10.199], [1.853, 2.375, 11.796], [5.706, 6.229, 11.796], [0.428, 4.844, 12.001], [4.282, 0.991, 12.001], [0.047, 0.42, 12.615], [3.9, 4.274, 12.615], [6.41, 3.017, 13.145], [2.557, 6.871, 13.145], [1.727, 4.086, 14.014], [5.581, 0.232, 14.014], [7.453, 6.057, 14.067], [3.599, 2.204, 14.067], [0.783, 1.268, 15.045], [4.637, 5.121, 15.045], [7.48, 4.102, 15.937], [3.626, 0.249, 15.937], [1.693, 6.02, 15.946], [5.547, 2.167, 15.946], [2.686, 3.165, 16.898], [6.54, 7.019, 16.898], [5.563, 4.119, 17.823], [1.709, 0.265, 17.823], [3.636, 6.048, 17.82], [7.49, 2.194, 17.82], [4.602, 1.231, 18.77], [0.748, 5.084, 18.77], [3.634, 4.117, 19.718], [7.488, 0.263, 19.718], [5.564, 6.046, 19.719], [1.711, 2.192, 19.719], [6.513, 3.162, 20.64], [2.659, 7.016, 20.64]]}, "structure_relaxed_in_r2scan": {"lattice_angstrom": [[7.707, 0.0, 0.0], [0.0, 7.707, 0.0], [3.917, 2.407, 36.151]], "species": ["Mo", "Mo", "Mo", "Mo", "Zr", "Zr", "Mo", "Mo", "Mo", "Mo", "Zr", "Zr", "P", "P", "P", "P", "Zr", "Zr", "Ga", "Ga", "Ga", "Ga", "P", "P", "P", "P", "Ga", "Ga", "Ga", "Ga", "P", "P", "P", "P", "Ga", "Ga", "Ga", "Ga", "P", "P", "P", "P", "Ga", "Ga", "Ga", "Ga", "P", "P", "P", "P", "Ga", "Ga", "Ga", "Ga", "P", "P", "P", "P", "Ga", "Ga", "Ga", "Ga", "P", "P", "P", "P", "Ga", "Ga", "Ga", "Ga", "P", "P", "P", "P", "Ga", "Ga", "Ga", "Ga", "Zr", "Zr", "P", "P", "P", "P", "Zr", "Zr", "Mo", "Mo", "Mo", "Mo", "Zr", "Zr", "Mo", "Mo", "Mo", "Mo", "Zr", "Zr", "Mo", "Mo", "Mo", "Mo", "Zr", "Zr", "Mo", "Mo", "Mo", "Mo", "Zr", "Zr"], "cartesian_positions_angstrom": [[7.439, 7.437, -14.592], [3.586, 3.583, -14.592], [5.527, 1.661, -14.599], [1.673, 5.515, -14.599], [0.618, 2.692, -13.7], [4.472, 6.546, -13.7], [7.398, 5.512, -12.738], [3.544, 1.659, -12.738], [5.468, 3.619, -12.67], [1.614, 7.472, -12.67], [6.546, 0.633, -11.799], [2.692, 4.486, -11.799], [1.477, 1.954, -11.259], [5.33, 5.807, -11.259], [4.741, 2.312, -10.629], [0.887, 6.166, -10.629], [7.249, 3.69, -10.524], [3.395, -0.164, -10.525], [5.044, 5.722, -8.832], [1.19, 1.869, -8.832], [6.201, 1.777, -8.733], [2.347, 5.631, -8.733], [5.782, 3.83, -7.549], [1.928, 7.684, -7.549], [5.765, 7.586, -7.483], [1.911, 3.733, -7.483], [3.853, 3.818, -6.138], [3.841, 0.037, -6.136], [-0.013, 3.891, -6.135], [-0.0, -0.035, -6.138], [3.854, 5.781, -4.769], [3.854, 1.927, -4.769], [0.0, 5.781, -4.769], [0.0, 1.927, -4.769], [5.781, 1.927, -3.406], [5.781, 5.781, -3.406], [1.927, 1.927, -3.406], [1.927, 5.781, -3.406], [5.781, 3.854, -2.044], [5.781, 0.0, -2.044], [1.927, 3.854, -2.044], [1.927, 0.0, -2.044], [0.0, 0.0, -0.681], [0.0, 3.854, -0.681], [3.854, 0.0, -0.681], [3.854, 3.854, -0.681], [0.0, 1.927, 0.681], [0.0, 5.781, 0.681], [3.854, 1.927, 0.681], [3.854, 5.781, 0.681], [1.927, 5.781, 2.044], [1.927, 1.927, 2.044], [5.781, 5.781, 2.044], [5.781, 1.927, 2.044], [1.927, 0.0, 3.406], [1.927, 3.854, 3.406], [5.781, 0.0, 3.406], [5.781, 3.854, 3.406], [3.854, 3.854, 4.769], [3.854, 0.0, 4.769], [7.708, 3.854, 4.769], [7.708, 0.0, 4.769], [3.859, 5.789, 6.162], [3.858, 1.921, 6.104], [7.712, 5.774, 6.104], [7.713, 1.936, 6.162], [1.984, 1.935, 7.501], [5.837, 5.789, 7.501], [5.737, 1.925, 7.502], [1.884, 5.779, 7.502], [5.672, 3.865, 8.852], [1.818, 0.011, 8.852], [1.917, 3.849, 8.911], [5.771, 7.702, 8.912], [7.576, 3.42, 10.098], [3.722, 7.274, 10.098], [7.66, 0.727, 10.201], [3.807, 4.581, 10.201], [1.783, 2.356, 11.894], [5.636, 6.209, 11.894], [0.412, 4.858, 11.998], [4.266, 1.005, 11.998], [0.055, 0.417, 12.626], [3.908, 4.271, 12.626], [6.437, 3.056, 13.171], [2.583, 6.91, 13.171], [1.722, 4.13, 14.037], [5.576, 0.276, 14.037], [7.47, 6.053, 14.106], [3.616, 2.2, 14.106], [0.792, 1.285, 15.069], [4.646, 5.139, 15.069], [7.47, 4.087, 15.962], [3.616, 0.234, 15.962], [1.692, 6.023, 15.966], [5.546, 2.169, 15.966], [2.692, 3.164, 16.895], [6.546, 7.018, 16.895], [5.554, 4.115, 17.83], [1.7, 0.262, 17.83], [3.648, 6.042, 17.811], [7.502, 2.188, 17.811], [4.607, 1.215, 18.76], [0.753, 5.069, 18.76], [3.64, 4.105, 19.702], [7.494, 0.251, 19.702], [5.57, 6.011, 19.698], [1.716, 2.158, 19.698], [6.51, 3.141, 20.625], [2.656, 6.995, 20.625]]}}], "notes_on_the_results": {"notes": ["in cell 1 the two interfaces together are rich in the semiconductor's anions, as the search could choose among a face's endings and add atoms; a real contact with fewer to draw on could have another barrier", "a negative interface energy may mean that the two crystals gain by reacting, or may come from where a free chemical potential was put in its range. The barrier is that of the arrangements found, and another search could give a different one", "the search could add or remove atoms at the chemical potentials given, as if from a reservoir, and the interface energy includes what that gained; had the two crystals been their only source, with pure elements left over, the same cells would give −0.02 J/m², or less if those elements reacted in turn"]}, "run_times": ["structure search with the learned potential PET-MAD, 2 runs (110 to 152 atoms): 581 to 726 s each on 16 vCPUs (AMD EPYC).", "r²SCAN relaxation in our DFT code (110 atoms): 68 s on 16 vCPUs (AMD EPYC).", "r²SCAN single point in our DFT code (110 atoms): 291 s on 16 vCPUs (AMD EPYC)."]}